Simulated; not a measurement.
{"formula": "KMnF4", "space_group": "P2_1/c", "property": "magnetic ground state among collinear orders", "method": {"name": "r²SCAN+U (U = 1.7 eV on Mn)", "program": "dft", "known_error": "On oxides and halides with a U in our tests, it told rightly whether a magnet has a net moment or is an antiferromagnet in 158 of 184, missed measured ordered moments by 0.3 μB on average, and gave an order to 10 of 11 that really have none. Its competing phases and elements may have used one too. Put on one zero, their energies agreed within 0.13 meV per atom in nine of ten, but about one magnetic run in fifty ended in another state."}, "notes": ["The moments are spins alone, and a site's is that within a sphere whose radius is about 0.4 of its atom's shortest bond.", "A label such as Mn1 counts that element's sites, in the structure's order.", "In our tests on five chlorides and bromides, the gap in r²SCAN with a U was up to 1.5 eV too narrow. We have tested no fluoride, whose gap may be several eV too narrow."], "caution": "Some of these results are doubtful; see the notes after them.", "structure": {"cell": {"a": 5.753, "b": 7.673, "c": 7.731, "beta": 90.62}, "sites": [["K", "4e", 0.4867, 0.1932, 0.2466], ["Mn", "2a", 0, 0, 0], ["Mn", "2c", 0, 0, 0.5], ["F", "4e", 0.0978, 0.5205, 0.2332], ["F", "4e", 0.1214, 0.2305, 0.0018], ["F", "4e", 0.2907, 0.5624, 0.9338], ["F", "4e", 0.2896, 0.5785, 0.5555]], "relaxed_in": "r²SCAN+U (U = 1.7 eV on Mn)", "starting_structure": "a measured one from the Crystallography Open Database"}, "values": {"magnetic_order": "ferromagnetic", "kind_of_order_is_decided_in_this_method": false, "net_moment_μB_per_formula_unit": 4.0, "magnetisation_T": 0.55, "site_moments_μB": {"Mn1": 3.26, "Mn2": 3.27, "F1": 0.04, "F2": 0.04}, "list_of_orders": [{"order": "parallel spins", "energy_meV_per_magnetic_atom": 0}, {"order": "spins opposed in none of the Mn1–Mn2 pairs at 3.84 Å, none at 3.87 Å and all of the Mn1–Mn1 pairs at 5.75 Å", "energy_meV_per_magnetic_atom": 0.1}, {"order": "spins opposed in half of the Mn1–Mn2 pairs at 3.84 Å, none at 3.87 Å and none of the Mn1–Mn1 pairs at 5.75 Å", "energy_meV_per_magnetic_atom": 2.8}, {"order": "spins opposed in none of the Mn1–Mn2 pairs at 3.84 Å, all at 3.87 Å and none of the Mn1–Mn1 pairs at 5.75 Å", "energy_meV_per_magnetic_atom": 10.4}]}, "measured": ["The measured magnetic order is antiferromagnetic, down to 1.5 K, by neutron diffraction, on a powder (quoted by Moron et al., Physical Review B, 1995).", "A real order can be non-collinear, or repeat over a longer distance than any of the few arrangements that are calculated."], "ground_state": {"method": "r²SCAN+U", "program": "dft", "energy_above_hull_meV_per_atom": 0}, "notes_on_the_results": {"notes": ["By their coarse meshes of k-points, the list's energies can be several meV off.", "The magnetic order is undecided, since the lowest states are too close to rank with confidence. One of them has opposed spins and no net moment, and the values are for another. The pairs that F bridges at over 140° are Mn–F–Mn at 3.87 Å (146°).", "This is the lowest state found from 20 collinear starts. The list's distances and energies, per Mn, are from rougher runs with fewer k-points, on the structure relaxed from parallel spins. With the full k-points, and relaxed only where that promised a gain, the best other state lies 0.1 meV per Mn higher. In the rougher runs, an opposed order at +2.8 meV per Mn has a gap in r²SCAN+U that is 0.13 eV wider than parallel spins'. The list leaves out further states, from +3.0 up.", "The electrons with a U may settle in several states, and this is the lowest that a search found in this cell."]}}